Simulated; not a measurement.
{"conductor": "NiSi (MnP type)", "space_group": "Pnma", "grain_boundary": "asymmetric 104° boundary (2 -3 5)/(-1 0 -1)", "guest": "Ni in place of Si", "series": ["Ni in place of Si at the asymmetric 104° boundary (2 -3 5)/(-1 0 -1) of NiSi (MnP type)", "6.33 guests per nm² at the asymmetric 104° boundary (2 -3 5)/(-1 0 -1) of NiSi (MnP type)"], "method_of_the_energies": "Plane-wave PAW DFT in our DFT code, at 0 K, without vibrations or spin–orbit coupling. The periodic cell has 320 atoms, and two boundaries about 15 Å apart, which an inversion makes alike. r²SCAN relaxed its atoms (to 0.015 eV/Å, on a coarser mesh, and without the program's test for saddles) and its third vector. The energies are single points on a mesh of 16 k-points in the whole zone, in a single layer along the normal, with a Gaussian smearing of 0.15 eV extrapolated to none, and with the search for lower electronic states on. Those in PBEsol and RPBE are on r²SCAN's structures, scaled evenly to each method's own bulk volume. The plane waves fade out smoothly around 480 eV in r²SCAN, 450 eV in PBEsol and 450 eV in RPBE. The segregation energy is the mean cost of moving a guest to the boundary from the perfect crystal, so a negative one favours the boundary. In the perfect crystal the guest is the same antisite, which needn't be the way in which the crystal takes up that excess. That cell is fixed, and has 144 sites and 74 k-points. Any of the host's formula units that are gained or lost count at the bulk's energy. The clean boundary has the same cutoffs and k-points.", "method_of_the_resistance": "Landauer transmission at zero bias between two semi-infinite perfect crystals, from plane-wave PAW DFT in our DFT code, in r²SCAN, PBEsol and LAK (the meta-GGA of Lebeda, Aschebrock and Kümmel), all on one structure. The junction's potential comes from a slab of 481 atoms, with about 15 Å or more of each crystal, k-points that span 38 Å or more, a Gaussian smearing of 0.1 eV and no search for lower electronic states. Each crystal's potential comes from a bulk run of its own. The plane waves fade out smoothly around 480 eV in r²SCAN, 360 eV in PBEsol and 570 eV in LAK. The conductance per area, G, is averaged over the electrons' energies at 300 K, with the atoms at rest, and is summed over 38 inequivalent k-points in r²SCAN, on a fixed mesh of 12×6. With G₁ and G₂ the perfect crystals' ballistic conductances, the specific resistance is 1/G − (1/G₁ + 1/G₂)/2, a formula that takes the arriving electrons' directions to be randomised. 1 fΩ m² is 10⁻¹⁵ Ω m². The junction is one boundary of the periodic cell, cut midway to the next on each side, and not relaxed again. The program's second, refined self-consistent run was left out.", "structure_found_by": "The clean boundary is the lowest that r²SCAN relaxed after a search on learned potentials. Each of its repeats was given 8 guests. 4 independent searches, and one more from their best, made 6,755 trials on the learned PET-MAD-XS, many with annealing, that varied the guests' places and the host's atoms. The learned PET-MAD ranked the best, and another learned potential annealed the lowest again. r²SCAN relaxed 22 candidates, and this is the lowest that ended soundly, as the relaxation's mesh ranked them. No larger repeat was tried, and the search kept the boundary to a layer about 10 Å thick. The host could rebuild, so the added resistance includes any change of the host's own form, and the segregation energy any gain that the clean boundary's search had missed. A guest here is one more Ni atom and one Si atom fewer, on no fixed site.", "tests": "For three lone O and C atoms at such boundaries in Ru and Cu, finer meshes at the boundary changed the segregation energy by at most 0.025 eV (2.5%). A finer sum over k-points, with 15 Å of each crystal in place of 11, changed the added resistance by at most 3% of itself. Thicker grains weren't tested with a guest. Without one, grains about 1.7 times as thick changed the resistance by 7% in MoSi2, by 4% in Cu and by under 2% in seven other conductors. On 15 ordered grain boundaries in 11 conductors, 25 Å of each crystal in the slab changed the resistance by at most 0.5%. As a second code, SIESTA with TBtrans repeated 21 of our smaller general boundaries and faults in PBEsol, on the same structures and by the same formula. Of those, 9 had guests, and all were drawn at random. Our DFT code's whole resistance differed from SIESTA's by a median 0.9%, and by at most 19%.", "lab_check": "We found no usable measurement of what a known amount of an impurity adds to a boundary's resistance. On elemental metals' clean boundaries this method missed its lab check, as in earlier studies, since real polycrystals resisted up to several times as much. These energies haven't been compared with measurements.", "geometry": {"chosen": "At random, from the boundaries with unlike planes on the two sides that fit a small periodic cell, are turned by over 15° and lie over 10° from a symmetric one. It stands for a general boundary, but isn't a draw from a real film's.", "lower grain": {"plane": "(2 -3 5)", "along_x": "[1 -1 -1]"}, "upper grain": {"plane": "(-1 0 -1)", "along_x": "[1 -1 -1]"}, "disorientation_deg": 104, "that_smallest_equivalent_rotation's_axis_from_the_boundary's_normal_deg": 90, "largest_strain_of_either_grain_in_the_plane_percent": 0.02, "r²SCAN_lattice_constants_A": [5.111, 3.345, 5.569]}, "doubts": ["The added resistance includes any change of the host's own form, which wasn't told apart from the guests' effect.", "Some of these results are doubtful; see the notes after them."], "guests_per_nm2": 6.33, "Ni_atoms_beyond_the_formula's_per_nm2": 12.7, "segregation_energy_eV": {"r²SCAN": -1.32, "PBEsol": -1.33, "RPBE": -1.19}, "resistance": {"r²SCAN": {"specific_resistance_fOhm_m2": 2.72, "conductance_per_fOhm_m2": 0.2281, "perfect_crystal's_ballistic_conductance_per_fOhm_m2": {"lower grain": 0.578, "upper grain": 0.624}, "percent_of_channels_reflected": {"lower grain": 60.5, "upper grain": 63.4}, "percent_that_must_reflect_for_want_of_a_channel_at_the_same_wavevector_of_this_cell": {"lower grain": 2.0, "upper grain": 9.0}, "change_in_the_resistance_on_every_other_k_point_percent": 1.2}, "PBEsol": {"specific_resistance_fOhm_m2": 2.61, "conductance_per_fOhm_m2": 0.2349, "perfect_crystal's_ballistic_conductance_per_fOhm_m2": {"lower grain": 0.584, "upper grain": 0.632}, "percent_of_channels_reflected": {"lower grain": 59.8, "upper grain": 62.8}, "percent_that_must_reflect_for_want_of_a_channel_at_the_same_wavevector_of_this_cell": {"lower grain": 2.0, "upper grain": 10.0}, "change_in_the_resistance_on_every_other_k_point_percent": 1.2}, "LAK": {"specific_resistance_fOhm_m2": 2.82, "conductance_per_fOhm_m2": 0.2223, "perfect_crystal's_ballistic_conductance_per_fOhm_m2": {"lower grain": 0.574, "upper grain": 0.617}, "percent_of_channels_reflected": {"lower grain": 61.3, "upper grain": 64.0}, "percent_that_must_reflect_for_want_of_a_channel_at_the_same_wavevector_of_this_cell": {"lower grain": 2.0, "upper grain": 9.0}, "change_in_the_resistance_on_every_other_k_point_percent": 1.2}}, "its_range_across_methods_as_percent_of_their_mean": 7.6, "resistivity_that_one_such_boundary_across_a_line_every_10_nm_would_add_uOhm_cm": {"r²SCAN": 27.2, "PBEsol": 26.1, "LAK": 28.2}, "the_clean_boundary": {"r²SCAN_energy_J_m2": 0.93, "specific_resistance_fOhm_m2": {"r²SCAN": 1.94, "PBEsol": 1.85, "LAK": 2.01}}, "added_resistance": {"fOhm_m2": {"r²SCAN": 0.78, "PBEsol": 0.76, "LAK": 0.81}, "as_percent_of_the_clean": {"r²SCAN": 40.3, "PBEsol": 41.2, "LAK": 40.2}, "agreement": "Every method has the resistance rise.", "fOhm_m2_on_every_other_k_point": {"r²SCAN": 0.84, "PBEsol": 0.8, "LAK": 0.86}}, "the_boundary": {"about": "In r²SCAN, against the perfect crystal with as many atoms, so that the excess volume and the changes in pairs include the change of composition. An atom is disturbed if its dozen or so nearest neighbours lie, as a root mean square, over 0.23 Å from their places on either side, where one of the wrong element counts as missing. A guest's neighbours reach to 1.25 times its shortest bond to another element, allowing for the atoms' sizes.", "the_guest_in_the_bulk": {"sort": "in an atom's place", "neighbours_A": [["Si", 2.37], ["Si", 2.37], ["Ni", 2.41], ["Ni", 2.41], ["Ni", 2.43], ["Ni", 2.46], ["Ni", 2.54], ["Ni", 2.54], ["Si", 2.93]], "Voronoi_volume_A3": 12.7, "Bader_charge_e": -0.1}, "with_the_guests": {"repeat's_area_A2": 126.4, "excess_volume_A3_per_A2": -0.29, "disturbed_atoms_per_nm2": 72.8, "thickness_of_their_layer_A": 9.3, "change_in_pairs_within_2.52_A_per_nm2": {"Si–Si": 1.6, "Si–Ni": -24.5, "Ni–Ni": 30.8}, "shortest_distances_A": {"Si–Si": {"here": 2.47, "in_the_bulk": 2.65}, "Si–Ni": {"here": 2.19, "in_the_bulk": 2.26}, "Ni–Ni": {"here": 2.35, "in_the_bulk": 2.64}}, "roomiest_hole's_distance_to_its_atoms_A": {"here": 2.09, "in_the_bulk": 1.93}}, "clean": {"repeat's_area_A2": 126.4, "excess_volume_A3_per_A2": 0.2, "disturbed_atoms_per_nm2": 48.3, "thickness_of_their_layer_A": 6.7, "change_in_pairs_within_2.52_A_per_nm2": {"Si–Si": 1.6, "Si–Ni": -14.2, "Ni–Ni": 7.9}, "shortest_distances_A": {"Si–Si": {"here": 2.36, "in_the_bulk": 2.65}, "Si–Ni": {"here": 2.2, "in_the_bulk": 2.26}, "Ni–Ni": {"here": 2.42, "in_the_bulk": 2.64}}, "roomiest_hole's_distance_to_its_atoms_A": {"here": 2.14, "in_the_bulk": 1.93}}}, "structure": {"repeat_in_the_plane_A": [[8.2657, 0.0, 0.0], [-1.4951, 15.2944, 0.0]], "lower_crystal": {"fills_the_heights_below_A": -0.118, "vectors_A": [[8.2657, 0.0, 0.0], [-1.4951, 15.2944, 0.0], [-1.8056, -5.7854, 0.753]], "atoms_A": [["Ni", 1.234, 1.689, 2.041], ["Ni", 3.964, 3.693, -0.242], ["Ni", 5.085, 5.758, 0.972], ["Ni", 2.355, 3.754, 3.254], ["Si", 4.046, 1.32, 0.018], ["Si", 1.943, 3.712, 0.986], ["Si", 2.272, 6.127, 2.994], ["Si", 4.376, 3.735, 2.026]]}, "atoms_between_A": [["Si", 2.627, 13.96, -0.055], ["Si", 4.144, 1.334, 0.055], ["Ni", 6.851, 11.538, 0.127], ["Si", 3.736, 9.487, 0.178], ["Ni", 2.778, 11.58, 0.183], ["Ni", 0.58, 13.218, 0.418], ["Ni", 4.765, 13.27, 0.425], ["Si", 1.179, 0.049, 0.558], ["Si", 0.709, 10.866, 0.72], ["Si", 0.872, 8.213, 0.726], ["Ni", 5.088, 5.769, 0.98], ["Ni", 1.029, 5.834, 1.028], ["Si", 1.95, 3.713, 1.085], ["Si", 6.112, 9.536, 1.25], ["Ni", 7.104, 7.43, 1.297], ["Ni", 3.003, 7.499, 1.306], ["Si", 7.212, 5.069, 1.571], ["Si", 6.808, 13.212, 1.625], ["Si", 7.433, 2.431, 1.63], ["Ni", 3.25, 0.038, 1.659], ["Ni", 7.426, 0.046, 1.742], ["Si", 4.414, 3.755, 2.085], ["Ni", 5.356, 1.625, 2.145], ["Si", 3.988, 11.934, 2.175], ["Si", 3.845, 14.555, 2.195], ["Ni", 1.255, 1.664, 2.224], ["Ni", -0.121, 9.59, 2.424], ["Ni", 4.053, 9.593, 2.434], ["Si", 5.053, 7.471, 2.46], ["Si", 0.94, 13.304, 2.716], ["Ni", 6.083, 11.238, 2.773], ["Ni", 1.901, 11.151, 2.783], ["Si", 1.972, 8.778, 2.997], ["Si", 2.3, 6.205, 3.108], ["Si", 3.358, 1.745, 3.317], ["Ni", 6.461, 3.737, 3.322], ["Ni", 2.348, 3.829, 3.325], ["Ni", 0.196, 5.459, 3.462], ["Ni", 4.421, 5.421, 3.573], ["Si", -0.744, 7.641, 3.613], ["Ni", 2.993, 13.189, 3.812], ["Ni", -1.109, 13.435, 3.836], ["Si", 0.231, 0.467, 3.895], ["Si", -0.176, 11.327, 3.996], ["Ni", 0.88, 15.17, 4.017], ["Si", 0.293, 3.11, 4.021], ["Ni", 4.964, 14.904, 4.185], ["Si", 5.112, 9.969, 4.443], ["Si", 5.736, 1.792, 4.465], ["Si", 5.182, 12.631, 4.586], ["Ni", 5.417, 7.541, 4.629], ["Si", 6.541, 5.538, 4.712], ["Ni", 1.286, 7.495, 4.733], ["Ni", 3.018, 9.31, 4.941], ["Ni", 7.185, 9.416, 4.979], ["Si", 3.927, 3.714, 5.103], ["Si", 2.071, 11.328, 5.13], ["Si", 2.835, 14.788, 5.294], ["Ni", 2.447, 5.389, 5.382], ["Ni", 0.96, 13.32, 5.469], ["Ni", 3.529, 1.554, 5.663], ["Ni", 7.824, 1.628, 5.746], ["Ni", 1.652, 3.006, 5.835], ["Ni", 0.113, 4.918, 5.868], ["Ni", 6.177, 3.506, 5.973], ["Si", 3.404, 7.322, 6.043], ["Ni", 7.53, 7.247, 6.09], ["Ni", 4.866, 5.611, 6.143], ["Si", 1.513, 0.395, 6.231], ["Ni", -0.023, 11.202, 6.245], ["Ni", 3.423, 12.757, 6.256], ["Ni", 5.594, 11.303, 6.356], ["Si", 1.054, 9.155, 6.364], ["Ni", 6.93, 13.537, 6.462], ["Ni", 4.973, 8.951, 6.476], ["Ni", 5.689, 0.763, 6.483], ["Si", 1.318, 6.566, 7.125], ["Ni", 3.874, 3.535, 7.33], ["Ni", 1.91, 14.781, 7.342], ["Si", -0.041, 3.283, 7.405], ["Si", 3.49, 10.359, 7.477], ["Si", 6.972, 9.727, 7.504], ["Si", 7.495, 0.064, 7.59], ["Si", 5.956, 7.094, 7.622], ["Si", 0.821, 12.762, 7.657], ["Si", 5.086, 12.926, 7.825], ["Ni", 1.731, 4.514, 7.879], ["Ni", 2.107, 1.854, 8.025], ["Ni", 2.654, 8.286, 8.067], ["Si", 5.746, 4.567, 8.11], ["Si", 4.331, 1.484, 8.176], ["Ni", -0.513, 5.625, 8.277], ["Ni", 0.107, 8.097, 8.3], ["Ni", 3.776, 5.935, 8.304], ["Ni", 6.535, 2.205, 8.357], ["Ni", 1.126, 10.432, 8.397], ["Ni", 7.028, 11.9, 8.468], ["Ni", -0.287, 14.728, 8.482], ["Ni", 2.863, 12.244, 8.565], ["Ni", 3.99, 14.741, 8.58], ["Ni", 5.175, 8.834, 8.828], ["Ni", 1.703, 6.467, 9.715], ["Ni", 0.438, 3.349, 9.736], ["Ni", 4.647, 3.361, 9.768], ["Ni", 5.897, 6.44, 9.804], ["Ni", -0.909, 9.716, 9.864], ["Si", 2.607, 4.311, 9.885], ["Ni", 3.33, 0.331, 9.891], ["Ni", 3.236, 9.848, 9.935], ["Ni", 0.667, 12.712, 9.941], ["Ni", 7.432, 0.329, 9.946], ["Si", 3.795, 7.477, 9.999], ["Si", 1.252, 1.212, 10.038], ["Ni", 4.742, 12.848, 10.075], ["Si", 5.399, 10.723, 10.093], ["Si", 6.872, 13.554, 10.168], ["Si", 1.182, 8.752, 10.27], ["Si", -0.306, 5.591, 10.521], ["Si", 6.676, 2.5, 10.585], ["Si", 2.621, 11.863, 10.777], ["Si", 3.838, 14.849, 10.785], ["Si", 6.907, 7.963, 11.191], ["Si", 5.574, 4.788, 11.314], ["Si", 0.109, 11.033, 11.343], ["Si", 4.27, 1.791, 11.392], ["Si", 1.508, 14.077, 11.503], ["Si", 2.681, 6.086, 11.852], ["Si", 1.384, 3.042, 11.88], ["Si", 4.161, 9.22, 11.983], ["Ni", 4.819, 6.991, 12.038], ["Ni", 0.671, 7.087, 12.048], ["Si", 0.117, 0.03, 12.072], ["Ni", 3.499, 3.923, 12.081], ["Si", 5.608, 12.317, 12.144], ["Ni", 7.604, 3.942, 12.147], ["Ni", 6.291, 10.114, 12.164], ["Ni", 2.072, 10.076, 12.182], ["Ni", 2.228, 0.923, 12.206], ["Ni", 6.323, 0.965, 12.282], ["Ni", -0.529, 13.179, 12.282], ["Ni", 3.53, 13.224, 12.387], ["Ni", 2.825, 7.873, 13.472], ["Ni", 6.916, 7.917, 13.491], ["Ni", 1.491, 4.813, 13.504], ["Ni", 5.579, 4.857, 13.575], ["Ni", 4.253, 10.999, 13.583], ["Ni", 0.205, 1.83, 13.615], ["Ni", 0.074, 11.012, 13.617], ["Si", -0.552, 5.764, 13.665], ["Si", 0.77, 8.82, 13.676], ["Ni", 4.28, 1.843, 13.682], ["Ni", 5.656, 14.12, 13.69], ["Ni", 1.473, 14.104, 13.748], ["Si", 2.185, 11.893, 13.797], ["Si", 6.404, 2.723, 13.83], ["Si", 3.592, 15.003, 13.923], ["Si", 4.845, 6.989, 14.3], ["Si", 3.522, 3.966, 14.361], ["Si", 6.266, 10.074, 14.401], ["Si", 2.235, 0.95, 14.481], ["Si", -0.59, 13.184, 14.521]], "upper_crystal": {"fills_the_heights_above_A": 14.77, "vectors_A": [[-1.3541, -3.0589, 0.0], [6.9116, -3.0589, 0.0], [-3.16, 1.3985, 3.7652]], "atoms_A": [["Ni", -3.792, 14.542, 15.912], ["Ni", -1.062, 11.505, 15.97], ["Ni", 0.06, 11.008, 13.627], ["Ni", -2.67, 14.046, 13.57], ["Si", -0.979, 13.298, 17.548], ["Si", -3.082, 12.399, 15.129], ["Si", -2.752, 12.253, 11.992], ["Si", -0.65, 13.152, 14.41]]}}, "notes_on_the_results": {"doubts": ["Atoms in the middle between the two boundaries lie up to 0.2 Å from the crystal's sites, so the junction is strained where it meets the perfect crystals, and a longer cell may give other values.", "In r²SCAN, PBEsol and LAK: a crystal's potential in the slab strays from its bulk's by over 0.15 eV somewhere, so the slab may be too short."]}, "run_times": ["search for the boundary's low forms, on the learned potentials PET-MAD-XS and PET-MAD, 5 runs: 7,936 to 8,056 s each on 32 vCPUs (AMD EPYC, Intel Xeon).", "anneals by molecular dynamics, and relaxations with a learned potential, and not DFT, 3 runs (320 to 328 atoms): 635 to 925 s each on one shared H100.", "r²SCAN relaxation of a form of the boundary, in our DFT code, 22 runs (320 to 328 atoms): 13 to 29 s each on one H100.", "r²SCAN relaxation of the guest in the perfect crystal, in our DFT code (144 atoms): 11 s on one H100.", "r²SCAN single point of the perfect supercell, in our DFT code, 2 runs (144 atoms): 9 to 43 s each on one H100.", "r²SCAN single point of the guest in the perfect crystal, in our DFT code (144 atoms): 62 s on one H100.", "PBEsol relaxation of the bulk, in our DFT code (8 atoms): 23 s on 16 vCPUs (AMD EPYC).", "PBEsol single point of the guest in the perfect crystal, in our DFT code (144 atoms): 40 s on one H100.", "PBEsol single point of the perfect supercell, in our DFT code (144 atoms): 31 s on one H100.", "RPBE relaxation of the bulk, in our DFT code (8 atoms): 23 s on 16 vCPUs (AMD EPYC).", "RPBE single point of the guest in the perfect crystal, in our DFT code (144 atoms): 39 s on one H100.", "RPBE single point of the perfect supercell, in our DFT code (144 atoms): 28 s on one H100.", "r²SCAN single point of the bicrystal with its guests, in our DFT code (320 atoms): 106 s on one H100.", "r²SCAN single points of the grains' perfect crystals, in our DFT code (8 atoms): 15 s on one H200.", "PBEsol single point of the bicrystal with its guests, in our DFT code (320 atoms): 34 s on one H100.", "PBEsol single points of the grains' perfect crystals, in our DFT code (8 atoms): 13 s on one H200.", "RPBE single point of the bicrystal with its guests, in our DFT code (320 atoms): 34 s on one H100.", "RPBE single points of the grains' perfect crystals, in our DFT code (8 atoms): 17 s on one H200.", "r²SCAN single point of the bicrystal, in our DFT code (320 atoms): 67 s on one H200.", "PBEsol single point of the bicrystal, in our DFT code (320 atoms): 29 s on one H200.", "RPBE single point of the bicrystal, in our DFT code (320 atoms): 28 s on one H200.", "r²SCAN transmission in our DFT code, 2 runs (481 atoms): 241 to 324 s each on one H100.", "PBEsol transmission in our DFT code, 2 runs (481 atoms): 227 to 236 s each on one H100.", "LAK transmission in our DFT code, 2 runs (481 atoms): 511 to 675 s each on one H100."]}